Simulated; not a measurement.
{"formula": "Mn3O4", "space_group": "I4_1/amd", "property": "band gap and magnetic moments under pressure", "method": {"name": "r²SCAN+U (U = 1.7 eV on Mn), from cells of slightly less and more volume with the shape and atoms relaxed, at 0 K", "program": "dft", "known_error": "In our tests of r²SCAN on nine mostly stiff crystals without moments, the gap's dE/d ln V was on average 1.0 eV from the measured one and its dE/dP 7 meV per GPa, though a soft crystal's error per GPa can be many times that, and those tests say nothing of a magnet's slopes."}, "notes": ["The remaining notes are on the crystal's structure and ground state.", "In our tests on oxides, the gap in r²SCAN with a U missed measured ones by 0.5 eV on average, and was about as often too wide as too narrow.", "r²SCAN+U can choose the wrong magnetic order, or give one to a crystal that really has none."], "caution": "The crystal's structure or ground state is in some doubt; see the notes after the results.", "values": {"gap_slope_with_pressure_meV_per_GPa": -16.2, "gap_slope_with_log_volume_eV": 2.27, "least_direct_gap_slope_with_log_volume_eV": 2.23, "log_moment_slope_with_log_volume": 0.19, "hydrostatic_bulk_modulus_GPa": 140}, "measured": ["The measured bulk modulus is 132.6 GPa, with its pressure derivative fixed at 4, by x-ray diffraction under pressure (Darul et al., Journal of Physical Chemistry C, 2013).", "A bulk modulus that is fitted to volumes under pressure depends on how fast the fit lets it rise with pressure, and can be off by several per cent. At room temperature it also tends to lie below its value at 0 K.", "Measured: bulk modulus 137.4 GPa.", "Measured: bulk modulus 134 GPa (tetragonal spinel, powder, high-pressure XRD)."], "structure": {"origin_choice": 2, "cell": {"a": 5.78, "c": 9.478}, "sites": [["Mn", "4a", 0, 0.75, 0.125], ["Mn", "8d", 0, 0, 0.5], ["O", "16h", 0, 0.0277, 0.258]], "relaxed_in": "r²SCAN+U (U = 1.7 eV on Mn)", "starting_structure": "a measured one from the Crystallography Open Database"}, "ground_state": {"method": "r²SCAN+U", "program": "dft", "energy_above_hull_meV_per_atom": 0, "band_gap_eV": 1.44, "magnetic_order": "antiferromagnetic"}, "notes_on_the_results": {"notes": ["With 2% less and more volume (steps of 0.02 in ln V), and the shape and atoms relaxed, in the same magnetic order, the pressure changes by +2.96 and −2.64 GPa, which is a bulk modulus of 140 GPa. Each 1% of volume changes a by 0.23% and c by 0.54%.", "The r²SCAN+U gap changes by −46 meV when squeezed and by +45 meV when stretched, so dE/d ln V is 2.27 eV and dE/dP is −16.2 meV per GPa.", "The least direct gap changes by −45 meV when squeezed and by +44 meV when stretched, so its dE/d ln V is 2.23 eV and its dE/dP is −16.0 meV per GPa.", "The integral of the spin density's size, which is 1.84 μB per atom, changes by −0.38% when squeezed and by +0.36% when stretched, so d ln m/d ln V is 0.19.", "The remaining notes are on the crystal's structure and ground state.", "In its magnetic order, a distortion strains the crystal by up to 0.5% and shifts atoms by up to 0.02 Å, which is averaged out in the structure that is given."]}, "run_times": {"this_property": ["r²SCAN+U relaxation in a fixed cell, 6 runs (14 atoms, 245 k-points, spin-polarised): from 21 s (1 step) to 85 s (5 steps) on 16 vCPUs, summing to 4.1 min.", "r²SCAN+U single point with band energies, 3 runs (14 atoms, 245 k-points, bands at 79 k-points, spin-polarised): 22 to 25 s each on 16 vCPUs (AMD EPYC), summing to 69 s.", "Together these used 84 vCPU-minutes."]}}